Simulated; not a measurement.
{"material": "Ag₃In with Bi on 2 of 5 In sites", "family": "alloyed compounds of solder joints and wire bonds", "design": {"compound": "Ag3In", "pad_additive": "none", "pad_percent": 10, "solder_additive": "Bi", "solder_percent": 30}, "formula": "Ag15In3Bi2", "started_from": "a measured structure of the plain compound (Campbell et al., Canadian Journal of Chemistry, 1970; Crystallography Open Database 1510013)", "space_group_of_that_start": "Pm-3m", "method": "r²SCAN, at 0 K, with the cell and atoms relaxed and without spin–orbit coupling", "check_against_measurements": {"summary": "For plain compounds the change of volume passed its check against diffraction, where differences between two missed by 1.6 percentage points (root mean square, 106 crystals), or 2.1 for those of Fe and Co (19). So did an additive's effect on it in alloys without Fe or Co, missing by 0.8 in 10 series. The heat was compared with calorimetry on 52 crystals, and on 11 additions, whose effects it missed by 3.7 kJ for each mole of atoms, against a bar of 2.5, and the energy above rivals is unchecked.", "properties": {"change of volume": {"bar": "missed, with an error in an additive's effect of 1.01 percentage points in alloys with Fe or Co, the only ones that missed, against a bar of 1 and 1.7 for predicting no change", "least_change_taken_as_resolved": "2.2 percentage points"}, "heat of reaction": {"bar": "missed, with an error in a change of 11 kJ for each mole of atoms, against a bar of 8 and 27 for predicting no change", "least_change_taken_as_resolved": "11.1 kJ/mol of atoms"}}}, "warnings": "The compound is in the lowest of the ordered structures that were tried, which isn't always the one that is known, and it may form only when hot or under pressure. Most measured compounds of Cu, Ni, Fe and Co give out more heat than is calculated, so a positive heat needn't mean that one doesn't form. The rivals are the elements and a list of binary compounds, calculated in the same way, with no solid solutions or ternary compounds. Phonons aren't tested.", "volume_change_on_forming_from_the_solid_elements_percent": -6.58, "heat_of_formation_kJ_per_mole_of_atoms": 2.09, "energy_above_its_rivals_kJ_per_mole_of_atoms": 4.73, "rivals_lowest_mixture_by_shares_of_the_atoms": {"Ag": 0.413, "Bi": 0.1, "Ag9In4": 0.487}, "largest_move_of_an_atom_on_relaxing_angstrom": 0.13, "largest_strain_of_the_cells_shape_percent": 0.3, "passes_the_test_of_stability": true, "test_of_stability": "On relaxing, no atom moves by over 0.6 Å and the cell's shape strains by at most 12%. The crystal also lies at most 5 kJ for each mole of atoms above its rivals, or, if the compound without additives already lies above its own rivals, at most 5 kJ more than that.", "volume_cubic_angstrom_per_atom": 19.237, "density_g_per_cm3": 10.274, "structure_before_relaxing": {"cell_angstrom": [[9.0417, -3.0139, 0.0], [9.0417, 3.0139, 0.0], [-2.0093, 0.0, 7.1038]], "symbols": ["Ag", "Ag", "Ag", "Bi", "Ag", "Ag", "Ag", "In", "Ag", "Ag", "Ag", "Bi", "Ag", "Ag", "Ag", "In", "Ag", "Ag", "Ag", "In"], "fractional_positions": [[0.7, 0.2, 0.8], [0.6, 0.1, 0.4], [0.3, 0.3, 0.7], [0.8, 0.8, 0.7], [0.9, 0.4, 0.6], [0.8, 0.3, 0.2], [0.5, 0.5, 0.5], [0.0, 0.0, 0.5], [0.1, 0.6, 0.4], [0.0, 0.5, 0.0], [0.7, 0.7, 0.3], [0.2, 0.2, 0.3], [0.3, 0.8, 0.2], [0.2, 0.7, 0.8], [0.9, 0.9, 0.1], [0.4, 0.4, 0.1], [0.5, 0.0, 0.0], [0.4, 0.9, 0.6], [0.1, 0.1, 0.9], [0.6, 0.6, 0.9]]}, "structure_after_relaxing": {"cell_angstrom": [[9.0328, -3.0126, -0.0086], [9.0328, 3.0126, -0.0086], [-2.014, 0.0, 7.0713]], "symbols": ["Ag", "Ag", "Ag", "Bi", "Ag", "Ag", "Ag", "In", "Ag", "Ag", "Ag", "Bi", "Ag", "Ag", "Ag", "In", "Ag", "Ag", "Ag", "In"], "fractional_positions": [[0.69952, 0.20721, 0.80148], [0.60488, 0.1066, 0.39335], [0.30392, 0.30392, 0.711], [0.79921, 0.79921, 0.69093], [0.8934, 0.39512, 0.60665], [0.79279, 0.30048, 0.19852], [0.5, 0.5, 0.5], [0.0, -0.0, 0.5], [0.1066, 0.60488, 0.39335], [0.0, 0.5, 0.0], [0.69608, 0.69608, 0.289], [0.20079, 0.20079, 0.30907], [0.30048, 0.79279, 0.19852], [0.20721, 0.69952, 0.80148], [0.90246, 0.90246, 0.10201], [0.40019, 0.40019, 0.09772], [0.5, -0.0, 0.0], [0.39512, 0.8934, 0.60665], [0.09754, 0.09754, 0.89799], [0.59981, 0.59981, 0.90228]]}, "additives_sites": "One ordered arrangement, the lowest that the learned potential PET-MAD found on relaxing candidates. It also gave the starting volume.", "unused_percentage": "Where the design's additive is \"none\", nothing is added, and the percentage beside it has no effect.", "run_times": ["search of arrangements with the learned potential PET-MAD (20 atoms): 32 s on 16 vCPUs (AMD EPYC).", "r²SCAN relaxation of the cell, 2 runs (20 atoms): 149 to 767 s each on 16 vCPUs (AMD EPYC).", "r²SCAN bands in the DFT code (20 atoms): 39 s on 16 vCPUs (AMD EPYC)."]}